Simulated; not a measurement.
{"formula": "Mg14MnCu", "space_group": "P-6m2", "property": "Bader charges", "method": {"name": "r²SCAN, with Bader's analysis of the density", "program": "our DFT code", "known_error": "In our tests on over 100 crystals, our DFT code's and VASP's mean charges of an element differed by 0.01 e in the median, and by about 0.3 e at most, in perchlorates, where our DFT code's match a calculation with all the electrons."}, "notes": ["Sites are numbered by element in the order of the structure's list, and are given only where an element's atoms differ by 0.05 e or more.", "A Bader charge is not an oxidation state: in a salt it's usually smaller, and in an alloy it also counts how the atoms share the space.", "Our own script averages the atoms' charges, and gives any maximum of the density on a bond between two like atoms of a non-metal or metalloid to those atoms.", "Electrons between the atoms, as in an electride, count as an atom's unless the density has a maximum there.", "The remaining notes are on the crystal's structure and ground state.", "r²SCAN can give a metal moments that are too large, or that the real one lacks, and can choose the wrong order."], "values": {"mean_charges_e": {"Mg": 0.6, "Mn": -4.21, "Cu": -2.62}, "charges_of_unlike_sites_e": {"Mg1": -2.1, "Mg2": 1.04, "Mg3": 0.99, "Mg4": 1.08}, "mean_basin_volumes_Å3": {"Mg": 15.7, "Mn": 59.6, "Cu": 41.1}, "electrons_outside_the_atoms_per_formula_unit": 1.57}, "structure": {"cell": {"a": 6.235, "c": 9.956}, "sites": [["Mg", "2g", 0, 0, 0.2473], ["Mg", "3j", 0.8318, 0.1682, 0], ["Mg", "3k", 0.8348, 0.1652, 0.5], ["Mg", "6n", 0.4943, 0.5057, 0.2543], ["Mn", "1c", "1/3", "2/3", 0], ["Cu", "1d", "1/3", "2/3", 0.5]], "relaxed_in": "r²SCAN", "starting_structure": "a calculated one from the Alexandria database"}, "ground_state": {"method": "r²SCAN", "program": "our DFT code", "energy_above_hull_meV_per_atom": 61, "magnetic_order": "ferromagnetic"}, "notes_on_the_results": {"notes": ["The density has maxima away from the nuclei, whose 1.57 electrons per formula unit belong to no atom.", "The basins leave out 4% of the cell, where the density is under 0.001 electrons per bohr³ or belongs to no atom."]}, "run_times": {"this_property": ["Our DFT code, r²SCAN single point with Bader charges (16 atoms, 847 k-points, spin-polarised): 2.0 min on 16 vCPUs (Intel Xeon)."]}}